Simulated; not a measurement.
{"formula": "LaMg11Al", "space_group": "C2/m", "property": "orbital make-up of the electronic states", "method": {"name": "r²SCAN, with Löwdin's projections of the states", "program": "our DFT code", "known_error": "In our tests on 61 crystals, our DFT code and VASP agreed within 0.05 eV on a centre and 1 point on a share nine times in ten, but another choice of orbitals often changes a share by 10 to 60% of itself, and typically moves a centre by 0.1 eV, or by 0.3 for an early metal's d and 0.7 for a metal's p."}, "notes": ["Our DFT code projects the states on free atoms' orbitals, made orthogonal by Löwdin's method, and our own script averages over energy, so counts and shares are approximate.", "A shell's centre is the mean energy of the middle 80% of its filled states, over all its element's atoms, and its marks are the means around their 10% and 90% points. Its count includes its share of the bonds, so a formally empty shell has one too.", "Energies are from the Fermi level, and states are counted down to −12 eV, or −17 for La 5d and Al 3p. A shell may have gaps between its marks, so its centre is a mean and needn't be a level. Weight in a distant band can pull a mark far out, and the centre too.", "Densities of states are of both spins, and are converged to about 5%, except beside narrow peaks and in dips. Those at the Fermi level are averaged over about 0.1 eV, so beside a steep edge they take in its tail.", "The d shell of La is wide enough to take in part of the neighbours' states, so its weight in the filled states and at the Fermi level can be too high.", "The f shell of La is empty in the free atom, so its count is mixed in from other states, and its weight in the filled states and at the Fermi level depends much on the projection."], "caution": "Some of these results are doubtful; see the notes after them.", "structure": {"cell": {"a": 5.833, "b": 14.522, "c": 7.744, "beta": 111.8}, "sites": [["La", "2a", 0, 0, 0], ["Mg", "2c", 0, 0, 0.5], ["Mg", "4e", 0.25, 0.25, 0], ["Mg", "8j", 0.1054, 0.3941, 0.2176], ["Mg", "8j", 0.1805, 0.1743, 0.3564], ["Al", "2d", 0, 0.5, 0.5]], "relaxed_in": "r²SCAN", "starting_structure": "a calculated one from the Materials Project"}, "values": {"filled_shells": {"La 5d": {"electrons_per_atom": 3.1, "centre_eV": -1.32, "lower_mark_eV": -3.5, "upper_mark_eV": -0.3}, "La 4f": {"electrons_per_atom": 0.1, "centre_eV": -0.94, "lower_mark_eV": -2.7, "upper_mark_eV": -0.1}, "Al 3p": {"electrons_per_atom": 3.6, "centre_eV": -2.51, "lower_mark_eV": -4.8, "upper_mark_eV": -0.7}}, "states_at_the_fermi_level_per_eV_per_atom": 0.37, "mean_states_per_eV_per_atom_in_ranges_from_the_fermi_level": {"−1.5 to 0 eV": 0.46, "−0.3 to 0 eV": 0.36, "0 to 0.3 eV": 0.36, "0 to 1.5 eV": 0.53}, "shares_at_the_fermi_level_percent": {"La 5d": 22, "Al 3p": 9, "La 4f": 2, "the rest": 67}, "states_at_the_fermi_level_per_eV_per_atom_of_its_element": {"La 5d": 1.08, "La 4f": 0.096, "Al 3p": 0.42}}, "ground_state": {"method": "r²SCAN", "program": "our DFT code", "energy_above_hull_meV_per_atom": 12, "magnetic_order": "none"}, "notes_on_the_results": {"notes": ["Within 1.5 eV of the Fermi level the density of states, per eV and atom and averaged over about 0.1 eV, is highest (0.99) at the upper end of that range. Within 1.5 eV of the Fermi level it is lowest (0.32) at +0.25 eV.", "The rest of the states lies in shells that aren't named, such as most elements' outer s, or in no orbital, as between the atoms. At the Fermi level it is so large that the named shells are a poor description. Most metals' empty p shells aren't projected on, so their neighbours' counts and shares take in part of that weight."]}, "run_times": {"this_property": ["Our DFT code, r²SCAN single point with density of states (13 atoms, 245 k-points, 1,521-point k-mesh for the density of states): 50 s on 16 vCPUs (AMD EPYC)."]}}